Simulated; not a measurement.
{"defect": "interstitial C", "place": "in the electrode's outer plane at interface 1", "stack": "monoclinic HfO₂(010) between TiN(001) electrodes with 3.7 more O per nm²", "series": ["Interstitial C, in a stack of monoclinic HfO₂(010) between TiN(001) electrodes with 3.7 more O per nm², by its depth", "Interstitials at interface 1, in a stack of monoclinic HfO₂(010) between TiN(001) electrodes with 3.7 more O per nm², by the element", "Interstitial C at the interface, for monoclinic HfO₂ between electrodes, by the electrode"], "model": "The clean cell has 296 atoms and an area of 107 Å², with sides of 10.6 and 10.7 Å. It repeats the electrode and the oxide with no vacuum, so it's a shorted capacitor with two interfaces, whose outer planes of metal are 21.8 Å apart. The electrode is 5 atomic planes of rock-salt TiN(001). It's strained by +2.5% and −3.0% in the plane, to fit the oxide, which has r²SCAN's lattice. The oxide has 4 O atoms beyond its formula for each interface. From interface 1 to 2, its planes of 8 cations have 12, 16, 16, 16, 16, 16, 16 and 12 O atoms before, between and after them. The learned potential PET-MAD annealed its faces from 2200 K, with springs that kept the electrode whole and the layers from mixing. r²SCAN took the lowest of 3 such stacks, tried 14 local disturbances on it (none of the last round lowered it by over 0.06 eV), and relaxed its atoms and period. It is one model, and a real interface has many structures. ", "method": "Plane-wave PAW DFT, with waves that fade out about a cutoff of 510 eV and end at 561, a shifted 2×2×1 k-mesh and 0.2 eV of Gaussian smearing, extrapolated to none. The meta-GGA r²SCAN relaxed all the atoms. The screened hybrid HSE06, the meta-GGA LAK and the GGA PBEsol are single points on its structures. Each functional's last run had a search for lower electronic states, and a free spin unless a note says otherwise. A hybrid gives the oxide the widest gap of these, and is the least suited to the metal. The learned potential PET-MAD tried it in 14 voids of this region, and relaxed 26 more starts around the best. r²SCAN relaxed 4 of the resulting forms. Before r²SCAN's lowest form was chosen, another learned potential relaxed 64 distortions of the best so far, which gave no new form to try. The lattice is the clean stack's. Every formation energy includes r²SCAN's step to a 4×4×1 mesh, which is −0.07 eV. The oxide's band edges are its bulk's in the same functional, lined up by the potential at its inner atoms. The cell is neutral, so any charge on the defect comes from the electrodes, whose Fermi level sets it. Every value is for this cell's 9.4 × 10¹³ defects per cm², with no correction to a lone defect. Inside the oxide that density favours smaller charges, lowers a positive defect's levels and raises a negative one's. No value has vibrations or temperature.", "known_errors": "Against 10 measured barriers for electrons, in stacks with stoichiometric interfaces, HSE06 was 1.34 eV off on average (42% of their size), mostly too low. That failed our check, as it did no better between like cases than predicting no change. Against 8 measured barriers for electrons, in stacks with oxidised interfaces, HSE06 was 0.80 eV off on average (25% of their size), mostly too low. That failed our check, as it did no better between like cases than predicting no change. A defect's shift of the barrier had the measured sign in 9 of 9 cases in HSE06, as a median over sites, though 7 of those medians were under 0.1 eV. No formation energy or size of a shift was checked. Where this model's barriers differ from a real gate's, a defect inside the oxide can take another charge there, and its energy differs by about its charge times that. In r²SCAN, doubling the cell's area (at one k-point) lowered the formation energies of charged defects inside the oxide by 0.07 to 0.21 eV in HfO₂ (four cases, averaging 3.5% of their mean size) and by 0.4 to 0.5 eV in SiO₂ (three, 23%). It moved two in amorphous Al₂O₃ by −0.1 and +0.7 eV, the second of which had rebuilt the small cell's glass, and two at an interface by up to 0.06 eV. A harder search, from other random starts, agreed within 0.02 eV in 22 of 23 sampled cases, and lowered one O vacancy in a glass by 1.4 eV (23%). Both used only PET-MAD. Further starts from another learned potential lowered 5 of 50 cases by over 0.1 eV, by a median of 0.4 eV (19%) and up to 4.8, and the method says whether this case had those. No search annealed, so a lower form can still be missed, above all in a glass.", "notes": ["The barrier's shift is this form's, and not the defect's in general. In r²SCAN another form, in which no atom has left its site, is 1.13 eV higher, and at this cell's density shifts it by +0.30 eV instead of +0.04."], "conventions": "A formation energy exchanges atoms with graphite. A solid element has its r²SCAN structure and no spin. Edges and peaks count from the Fermi level, and the near atoms' places from the defect, with z rising through the oxide from interface 1 to 2. The barrier runs from the Fermi level to the oxide's conduction edge. The bands' shift fades towards a far electrode because the two are shorted. The barrier's shift follows that of the bands back to the nearer interface, and a positive one raises the electrode's effective work function.", "formation_energy_eV": {"HSE06": 1.8, "LAK": 2.16, "r²SCAN": 1.99, "PBEsol": 1.91}, "electron_barrier_of_the_clean_interface_eV": {"HSE06": 1.96, "LAK": 1.81, "r²SCAN": 1.71, "PBEsol": 1.47}, "shift_of_that_barrier_eV": {"HSE06": 0.09, "LAK": 0.04, "r²SCAN": 0.04, "PBEsol": 0.03}, "agreement_of_the_functionals": {"formation_energy": "the same sign in all, with a spread of 0.36 eV, or 18% of its mean size", "shift_of_the_barrier": "the same sign in all, with a spread of 0.06 eV"}, "relaxed_structure": {"r²SCAN": {"bonds_angstrom": {"C297": {"N107": 1.33, "Ti92": 2.06, "Ti119": 2.15, "Ti111": 2.21, "Ti112": 2.24}}, "new_bonds_between_host_atoms_angstrom": {"N107–Hf130": 2.15, "Hf129–O292": 2.33, "Hf130–O146": 2.11, "Hf132–O290": 2.47}, "broken_bonds_angstrom": {"Ti92–N107": 3.29, "N107–Ti111": 2.91, "N107–Ti112": 3.02, "Hf130–O149": 3.68, "Hf130–O289": 3.23}, "largest_move_of_a_host_atom_angstrom": {"within 5 Å": 1.38, "beyond": 0.42}, "near_atoms_angstrom": {"C297": [0.0, 0.0, 0.0], "N107": [0.45, -0.44, 1.18], "Ti92": [0.02, -0.05, -2.06], "Ti119": [-0.27, -2.13, 0.13], "Ti118": [2.16, -0.36, 0.09], "Ti111": [0.23, 2.2, -0.03], "Ti112": [-2.2, 0.42, 0.0], "O124": [-2.13, 0.06, 1.89], "O128": [-0.16, 2.2, 1.88], "N106": [2.36, 1.7, -0.09], "N108": [-2.38, -1.75, -0.06], "N80": [-2.07, 0.39, -2.11], "N88": [2.07, -0.42, -2.13], "N79": [0.3, 2.1, -2.13], "N89": [-0.31, -2.12, -2.12], "N100": [-1.79, 2.53, -0.2], "N116": [1.76, -2.58, -0.08]}}}, "other_minima_without_the_electronic_search": {"r²SCAN": [{"eV_higher": 0.91, "bonded_to": "two Ti, one Hf and one N"}, {"eV_higher": 1.13, "bonded_to": "two Hf, two Ti and one N"}, {"eV_higher": 1.38, "bonded_to": "three Ti, two Hf and one N"}]}, "electrons": {"HSE06": {"oxide_edges_nearest_the_defect_in_the_clean_stack_eV": {"valence": -3.72, "conduction": 1.96}, "bader_charges": {"C297": -0.71, "N107": -1.48, "Ti92": 1.91, "Ti119": 2.02, "Ti111": 2.05, "Ti112": 2.06}, "their_changes_from_the_clean_stack": {"N107": 0.24, "Ti92": 0.0, "Ti119": -0.09, "Ti111": -0.03, "Ti112": -0.02}, "spin_on_the_near_atoms_muB": 0.0, "shift_of_the_oxide's_bands_eV_by_distance_from_that_interface": {"4 Å": 0.08, "8 Å": 0.07, "11 Å": 0.05, "14 Å": 0.05, "17 Å": 0.03}}, "LAK": {"oxide_edges_nearest_the_defect_in_the_clean_stack_eV": {"valence": -2.99, "conduction": 1.81}, "bader_charges": {"C297": -0.71, "N107": -1.52, "Ti92": 1.93, "Ti119": 2.03, "Ti111": 2.06, "Ti112": 2.07}, "their_changes_from_the_clean_stack": {"N107": 0.21, "Ti92": 0.0, "Ti119": -0.07, "Ti111": -0.03, "Ti112": -0.02}, "spin_on_the_near_atoms_muB": 0.0, "shift_of_the_oxide's_bands_eV_by_distance_from_that_interface": {"4 Å": 0.04, "8 Å": 0.03, "11 Å": 0.02, "14 Å": 0.02, "17 Å": 0.0}}, "r²SCAN": {"oxide_edges_nearest_the_defect_in_the_clean_stack_eV": {"valence": -2.87, "conduction": 1.71}, "bader_charges": {"C297": -0.67, "N107": -1.46, "Ti92": 1.85, "Ti119": 1.96, "Ti111": 1.99, "Ti112": 2.0}, "their_changes_from_the_clean_stack": {"N107": 0.21, "Ti92": 0.0, "Ti119": -0.08, "Ti111": -0.03, "Ti112": -0.02}, "spin_on_the_near_atoms_muB": 0.0, "shift_of_the_oxide's_bands_eV_by_distance_from_that_interface": {"4 Å": 0.04, "8 Å": 0.03, "11 Å": 0.02, "14 Å": 0.02, "17 Å": 0.0}}, "PBEsol": {"oxide_edges_nearest_the_defect_in_the_clean_stack_eV": {"valence": -2.5, "conduction": 1.47}, "bader_charges": {"C297": -0.64, "N107": -1.36, "Ti92": 1.75, "Ti119": 1.86, "Ti111": 1.88, "Ti112": 1.89}, "their_changes_from_the_clean_stack": {"N107": 0.22, "Ti92": -0.01, "Ti119": -0.07, "Ti111": -0.04, "Ti112": -0.03}, "spin_on_the_near_atoms_muB": 0.0, "shift_of_the_oxide's_bands_eV_by_distance_from_that_interface": {"4 Å": 0.04, "8 Å": 0.01, "11 Å": 0.01, "14 Å": 0.01, "17 Å": 0.0}}}, "run_times": ["survey of an interstitial's places with the learned potential PET-MAD (297 atoms): 163 s on 16 vCPUs (Intel Xeon).", "search of the defect's forms with the learned potential PET-MAD (297 atoms): 473 s on 16 vCPUs (Intel Xeon).", "relaxation with r²SCAN, 6 runs (296 to 297 atoms): 136 to 1,065 s each on 16 vCPUs (AMD EPYC, AMD EPYC 9755, Intel Xeon, Intel Xeon 6975P-C, Intel Xeon Platinum 8488C).", "single point with r²SCAN, 4 runs (296 to 297 atoms): 256 to 1,127 s each on 32 vCPUs (AMD EPYC, AMD EPYC 9755).", "relaxations with a learned potential, and not DFT (297 atoms): 12 s on one shared H100.", "single point with HSE06, 2 runs (296 to 297 atoms): 221 to 279 s each on one H100.", "run in the DFT code that needed a larger machine (297 atoms): 1,794 s on 60 vCPUs (Intel Xeon).", "single point with LAK, 2 runs (296 to 297 atoms): 731 to 1,197 s each on 32 vCPUs (AMD EPYC).", "single point with PBEsol, 2 runs (296 to 297 atoms): 474 to 846 s each on 32 vCPUs (AMD EPYC, Intel Xeon)."]}